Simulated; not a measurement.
{"subject": "Diffusion of Ti in place of Al, with one Al vacancy, along the coincidence interface of Al-terminated θ-CuAl2(001) with O-terminated α-quartz SiO2(0001)", "series": ["Vacancies, alone or with a guest, diffusing along the coincidence interface of Al-terminated θ-CuAl2(001) with O-terminated α-quartz SiO2(0001), in which the moving element changes", "Diffusion of Ti in place of Al, with one Al vacancy, along interfaces of CuAl2 (θ phase), in which the liner or cap changes"], "method": "Plane-wave PAW r²SCAN, at a cutoff of 540 eV, with no spin–orbit coupling, zero-point energy, tunnelling or entropy. The periodic cell has 175 sites and one defect, 8.5 Å from its images. Its size is fixed, as are the atoms at its second interface, 12.2 Å away through the CuAl2 and 10.4 Å on the other side. The perfect crystal's cell has 96 sites, and meshes that are about as dense. A learned potential proposed the defect's forms and the hops between them, some of several atoms at once, from 4.5 Å into the CuAl2, where heights are negative, to 1.0 Å beyond the interface. The guest wasn't tried on the sites of the SiO2 or inside that, where it may lie lower. An optimiser of ours then relaxed on r²SCAN's forces the forms that might be lowest, and the forms and saddles of the lowest routes, aiming at 0.03 eV/Å, on 4 k-points and with a Gaussian smearing of 0.25 eV. It passed by those of the host's hops that the potential, corrected by the case's DFT results, put about 0.3 eV or more under their route's top. Hops in which atoms pass from site to site in a ring round the cell, or that take an antisite about half its width from the rest of the defect, were left out. Each relaxed hop was traced from end to end, in steps that move no atom by more than about 1 Å, so a short one may have no points but its ends and its top. No frequencies were calculated. Each energy is a single point on 22 k-points, with a search for lower electronic states, extrapolated from a smearing of 0.15 eV. There the program solves a few k-points and interpolates to the rest, and the search's trials take a coarser mesh. The other methods are such single points on r²SCAN's deciding structures, on 22 k-points, scaled to their own volume of CuAl2: PBEsol (510 eV, lengths × 1.0011) and RPBE (510 eV, lengths × 1.0199). Lengths, charges and moments are r²SCAN's. A route is a chain of hops that carries Ti on without end, at least partly along the named direction, and its migration barrier is its highest point over that defect's lowest form. A guest and its vacancy or extra atom travel together, within about half the cell's width, so routes on which they part are left out. Of the host's atoms only Al was sent from site to site, so forms and routes with antisites weren't sought, though any that turned up count. They could raise or lower the barrier. Each migration barrier counts from the lowest state in its own cell, so where the interface binds the mover it can have a higher one than the crystal and still carry more.", "known_errors": "In random cases without a gap, a second search, twice as hard and on another potential, changed the easiest direction's value by 0.03 eV on average (2% of the mean value), and by over 0.1 eV in 4 of 32, and the other direction's by 0.02 eV on average (1% of the mean value), and by over 0.1 eV in 3 of 32. In tests, mostly of metals' grain boundaries, a new search in a cell of about twice the area changed the easiest direction's value by 0.15 eV on average (8% of the mean value), and by over 0.1 eV in 7 of 12, and the other direction's by 0.13 eV on average (6% of the mean value), and by over 0.1 eV in 3 of 11. One ordered boundary or interface at 0 K isn't a real one, which is more disordered and has many routes. ", "lab_check": "This sort missed its lab check, of activation energies along wires' interfaces. Differences between liners or caps were off by 0.39 eV, or 128% of their measured size. Real liners and caps are often amorphous, and ours are crystals.", "clean_interface": {"method": "r²SCAN", "surface_cells_of_wire_and_partner": [3, 5], "angle_between_their_shortest_lattice_vectors_deg": 15.0, "wire_strain_percent": 0, "partner_principal_strains_percent": [3.5, -0.4], "wire_thickness_A": 12.2, "partner_thickness_A": 10.4, "wire_atoms_in_a_full_layer": 18, "wire_atoms_added_at_the_interface": 0, "wires_outer_layers": [{"atoms": 18, "spacing_from_the_partners_first_layer_A": 1.9}], "pairs_across_the_interface": {"Al-O": {"shortest_A": 1.76, "within_2.24_A": {"pairs_per_nm2": 16.7, "mean_A": 1.89}}, "Al-Si": {"shortest_A": 2.87}, "Cu-O": {"shortest_A": 3.07}, "Cu-Si": {"shortest_A": 4.09}}, "work_of_parting_one_layer_within_the_wire_J_m2": 2.42, "partner": "Every layer of it has distorted, by 0.38 to 1.07 Å.", "found_by": "learned potentials' searches over translations and the number of the wire's formula units, with the lowest forms relaxed in r²SCAN. The orientation and termination were chosen, and the interface was kept sharp."}, "in_the_perfect_crystal": [{"defect": "Ti in place of Al, with one Al vacancy", "searched": {"PET-MAD": {"starts": 122, "forms": 30, "paths": 49}, "r²SCAN": {"forms": 7, "paths": 4, "further_tops_looked_at": 4}}, "forms": [{"form": "A", "Ti": {"neighbours_A": {"Al": [2.81, 2.81, 2.81, 2.81, 2.92, 2.93, 3.57, 3.58, 3.59, 3.6], "Cu": [3.18, 3.18, 3.18, 3.18, 3.18, 3.18, 3.19, 3.19]}, "next_atom_beyond_those_A": 4.41, "Voronoi_volume_A3": 19.4, "from_the_nearest_Al_site_A": 1.35, "Bader_charge_e": 1.19, "moment_muB": 0.0}, "emptiest_Al_site_before_it_was_emptied": {"neighbours_A": {"Cu": [2.56, 2.56, 2.56, 2.56], "Al": [2.7, 2.85, 2.85, 3.07, 3.07, 3.07, 3.07, 3.19, 3.19, 3.19, 3.19]}, "next_atom_beyond_those_A": 4.24, "Voronoi_volume_A3": 15.6}, "nearest_atom_to_that_site_now_A": 1.36, "Ti_to_that_A": 1.36, "over_the_lowest_form_eV": {"r²SCAN": 0.0}}, {"form": "B", "Ti": {"neighbours_A": {"Cu": [2.59, 2.6, 2.68, 2.69], "Al": [2.75, 2.87, 2.93, 2.93, 3.06, 3.07, 3.16, 3.17, 3.2, 3.2]}, "next_atom_beyond_those_A": 4.12, "Voronoi_volume_A3": 17.2, "from_the_nearest_Al_site_A": 0.17, "Bader_charge_e": 1.18, "moment_muB": 0.0}, "emptiest_Al_site_before_it_was_emptied": {"neighbours_A": {"Cu": [2.56, 2.56, 2.56, 2.56], "Al": [2.7, 2.85, 2.85, 3.07, 3.07, 3.07, 3.07, 3.19, 3.19, 3.19, 3.19]}, "next_atom_beyond_those_A": 4.24, "Voronoi_volume_A3": 15.6}, "nearest_atom_to_that_site_now_A": 2.58, "Ti_to_that_A": 2.69, "over_the_lowest_form_eV": {"r²SCAN": 0.83}}], "main_hops": [{"hop": 1, "between_forms": ["B", "one that isn't listed"], "atoms_that_move_A": [["Al", 2.65]], "Al_at_the_top": {"neighbours_A": {"Cu": [2.34, 2.34]}, "next_atom_beyond_those_A": 2.77, "Voronoi_volume_A3": 19.1, "Bader_charge_e": 1.19, "moment_muB": -0.0}, "top_over_the_lowest_form_eV": {"r²SCAN": 1.46}}, {"hop": 2, "between_forms": ["B", "B"], "atoms_that_move_A": [["Ti", 2.52]], "Ti_at_the_top": {"neighbours_A": {"Cu": [2.44, 2.44], "Al": [2.78, 2.78, 2.79, 2.79]}, "next_atom_beyond_those_A": 3.2, "Voronoi_volume_A3": 18.6, "Bader_charge_e": 1.17, "moment_muB": 0.86}, "top_over_its_two_ends_eV": {"r²SCAN": [0.67, 0.67]}, "top_over_the_lowest_form_eV": {"r²SCAN": 1.5}}], "lowest_route_in_any_direction": {"hops_in_a_repeat": 9, "repeat_A": 4.87, "highest_hop": 2, "migration_barrier_eV": {"r²SCAN": 1.5, "PBEsol": 1.39, "RPBE": 1.33}}}], "at_the_interface": [{"defect": "Ti in place of Al, with one Al vacancy", "searched": {"PET-MAD": {"starts": 700, "forms": 471, "paths": 414}, "r²SCAN": {"forms": 33, "paths": 21, "further_tops_looked_at": 13}}, "forms": [{"form": "A", "Ti": {"height_A": -3.27, "neighbours_A": {"Cu": [2.63, 2.69, 2.8, 2.9], "Al": [2.74, 2.8, 2.82, 2.84, 2.91, 2.91, 3.01, 3.13, 3.16, 3.33]}, "next_atom_beyond_those_A": 4.07, "Voronoi_volume_A3": 16.6, "from_the_nearest_Al_site_A": 0.2, "moment_muB": 0.0}, "emptiest_Al_site_before_it_was_emptied": {"height_A": -0.87, "neighbours_A": {"O": [1.9]}, "next_atom_beyond_those_A": 2.38, "Voronoi_volume_A3": 16.5}, "nearest_atom_to_that_site_now_A": 2.01, "Ti_to_that_A": 4.04, "host_atoms_well_off_their_sites": 2, "over_the_lowest_form_eV": {"r²SCAN": 0.0}}, {"form": "B", "Ti": {"height_A": -3.18, "neighbours_A": {"Cu": [2.61, 2.71, 2.76, 2.78], "Al": [2.81, 2.85, 2.85, 2.87, 2.87, 2.88, 3.24, 3.29, 3.29, 3.42]}, "next_atom_beyond_those_A": 3.93, "Voronoi_volume_A3": 17.7, "from_the_nearest_Al_site_A": 0.34, "moment_muB": 0.0}, "emptiest_Al_site_before_it_was_emptied": {"height_A": -0.87, "neighbours_A": {"O": [1.9]}, "next_atom_beyond_those_A": 2.38, "Voronoi_volume_A3": 16.5}, "nearest_atom_to_that_site_now_A": 1.82, "Ti_to_that_A": 3.93, "host_atoms_well_off_their_sites": 5, "over_the_lowest_form_eV": {"r²SCAN": 0.03}}, {"form": "C", "Ti": {"height_A": -1.06, "neighbours_A": {"O": [2.07, 2.33]}, "next_atom_beyond_those_A": 2.68, "Voronoi_volume_A3": 16.1, "from_the_nearest_Al_site_A": 0.53, "moment_muB": 0.59}, "emptiest_Al_site_before_it_was_emptied": {"height_A": -1.21, "neighbours_A": {"O": [1.86]}, "next_atom_beyond_those_A": 2.31, "Voronoi_volume_A3": 14.5}, "nearest_atom_to_that_site_now_A": 1.92, "Ti_to_that_A": 2.36, "host_atoms_well_off_their_sites": 1, "over_the_lowest_form_eV": {"r²SCAN": 0.07}}, {"form": "D", "Ti": {"height_A": -0.48, "neighbours_A": {"O": [1.88, 2.05]}, "next_atom_beyond_those_A": 2.61, "Voronoi_volume_A3": 14.5, "from_the_nearest_Al_site_A": 0.05, "moment_muB": 0.63}, "emptiest_Al_site_before_it_was_emptied": {"height_A": -1.21, "neighbours_A": {"O": [1.86]}, "next_atom_beyond_those_A": 2.31, "Voronoi_volume_A3": 14.5}, "nearest_atom_to_that_site_now_A": 2.04, "Ti_to_that_A": 3.99, "over_the_lowest_form_eV": {"r²SCAN": 0.58}}, {"form": "E", "Ti": {"height_A": -0.42, "neighbours_A": {"O": [1.9, 2.02]}, "next_atom_beyond_those_A": 2.6, "Voronoi_volume_A3": 14.9, "from_the_nearest_Al_site_A": 0.17, "moment_muB": 0.75}, "emptiest_Al_site_before_it_was_emptied": {"height_A": -3.42, "neighbours_A": {"Cu": [2.44, 2.46, 2.59, 2.73], "Al": [2.74, 2.8, 2.81, 2.94, 3.0]}, "next_atom_beyond_those_A": 3.07, "Voronoi_volume_A3": 16.0}, "nearest_atom_to_that_site_now_A": 2.34, "Ti_to_that_A": 3.97, "over_the_lowest_form_eV": {"r²SCAN": 1.59}}, {"form": "F", "Ti": {"height_A": -1.22, "neighbours_A": {"O": [2.11, 2.14]}, "next_atom_beyond_those_A": 2.47, "Voronoi_volume_A3": 15.0, "from_the_nearest_Al_site_A": 0.48, "moment_muB": 0.0}, "emptiest_Al_site_before_it_was_emptied": {"height_A": -0.44, "neighbours_A": {"O": [1.79, 1.89]}, "next_atom_beyond_those_A": 2.51, "Voronoi_volume_A3": 13.7}, "nearest_atom_to_that_site_now_A": 1.72, "Ti_to_that_A": 3.54, "host_atoms_well_off_their_sites": 1, "over_the_lowest_form_eV": {"r²SCAN": 1.59}}, {"form": "G", "Ti": {"height_A": -0.52, "neighbours_A": {"O": [1.9, 2.04]}, "next_atom_beyond_those_A": 2.61, "Voronoi_volume_A3": 15.9, "from_the_nearest_Al_site_A": 0.18, "moment_muB": 0.77}, "emptiest_Al_site_before_it_was_emptied": {"height_A": -3.23, "neighbours_A": {"Cu": [2.52, 2.56, 2.56, 2.66], "Al": [2.72, 2.78, 2.81, 2.87, 3.0, 3.11, 3.25, 3.26, 3.27, 3.28, 3.28]}, "next_atom_beyond_those_A": 4.24, "Voronoi_volume_A3": 15.6}, "nearest_atom_to_that_site_now_A": 2.51, "Ti_to_that_A": 2.81, "host_atoms_well_off_their_sites": 1, "over_the_lowest_form_eV": {"r²SCAN": 1.63}}], "main_hops": [{"hop": 1, "between_forms": ["F", "D"], "atoms_that_move_A": [["Ti", 3.53], ["Al", 1.07]], "Ti_at_the_top": {"height_A": -1.27, "neighbours_A": {"O": [2.08, 2.09]}, "next_atom_beyond_those_A": 2.61, "Voronoi_volume_A3": 14.8, "moment_muB": 0.24}, "top_over_its_two_ends_eV": {"r²SCAN": [0.45, 1.47]}, "top_over_the_lowest_form_eV": {"r²SCAN": 2.04}}, {"hop": 2, "between_forms": ["one that isn't listed", "one that isn't listed"], "atoms_that_move_A": [["Al", 3.05], ["O", 1.23]], "Al_at_the_top": {"height_A": -1.87, "neighbours_A": {"O": [2.29, 2.85], "Cu": [2.34, 2.56], "Al": [2.57, 2.74, 2.82, 2.87]}, "next_atom_beyond_those_A": 3.16, "Voronoi_volume_A3": 17.5, "moment_muB": 0.0}, "top_over_the_lowest_form_eV": {"r²SCAN": 2.22}}, {"hop": 3, "between_forms": ["E", "G"], "atoms_that_move_A": [["Al", 2.91]], "Al_at_the_top": {"height_A": -3.0, "neighbours_A": {"Cu": [2.4, 2.4, 2.92], "Al": [2.55, 2.78, 2.82], "Ti": [2.94]}, "next_atom_beyond_those_A": 3.23, "Voronoi_volume_A3": 18.9, "moment_muB": 0.02}, "top_over_its_two_ends_eV": {"r²SCAN": [0.67, 0.62]}, "top_over_the_lowest_form_eV": {"r²SCAN": 2.26}}], "lowest_route_along_[010]": {"hops_in_a_repeat": 19, "repeat_A": {"[010]": 6.0, "[-100]": 6.0}, "highest_hop": 3, "migration_barrier_eV": {"r²SCAN": 2.26, "PBEsol": 2.26, "RPBE": 1.98}}, "lowest_route_along_[-100]": {"hops_in_a_repeat": 19, "repeat_A": {"[010]": 6.0, "[-100]": 6.0}, "highest_hop": 3, "migration_barrier_eV": {"r²SCAN": 2.26, "PBEsol": 2.26, "RPBE": 1.98}}}], "result": {"in the perfect crystal": {"migration_barrier_eV": {"r²SCAN": 1.5, "PBEsol": 1.39, "RPBE": 1.33}}, "along [010]": {"migration_barrier_eV": {"r²SCAN": 2.26, "PBEsol": 2.26, "RPBE": 1.98}}, "along [-100]": {"migration_barrier_eV": {"r²SCAN": 2.26, "PBEsol": 2.26, "RPBE": 1.98}}, "easiest_top_over_the_lowest_state_in_the_perfect_crystal_eV": {"r²SCAN": 1.56, "PBEsol": 1.54, "RPBE": 1.18}, "easiest_direction_less_the_perfect_crystal_eV": {"r²SCAN": 0.76, "PBEsol": 0.87, "RPBE": 0.65}, "with_the_segregation_energy_counted": {"about": "That difference plus the segregation energy is the change in the activation energy of the flux that this defect carries, while it's dilute and in equilibrium with the perfect crystal. A strongly bound one soon fills its sites, and then gains less. Another defect may carry more."}, "log10_rates": {"about": "The common logarithm of (kT/h) exp(−E/kT), per second, with that migration barrier as E. The prefactor is assumed, and entropies and correlation are left out, so it may be off by a few powers of ten. It's for a defect that is already there.", "at_100_C": {"easiest direction": {"r²SCAN": -17.6, "PBEsol": -17.6, "RPBE": -13.9, "spread": 3.7}, "perfect crystal": {"r²SCAN": -7.4, "PBEsol": -5.9, "RPBE": -5.1, "spread": 2.3}}, "at_400_C": {"easiest direction": {"r²SCAN": -3.8, "PBEsol": -3.8, "RPBE": -1.7, "spread": 2.1}, "perfect crystal": {"r²SCAN": 1.9, "PBEsol": 2.7, "RPBE": 3.2, "spread": 1.3}}}}, "structures": {"of": "Ti in place of Al, with one Al vacancy, at the interface, relaxed in r²SCAN", "cell_A": [[6.0007, 6.0007, 0.0], [-12.0015, 6.0007, 0.0], [0.117, 0.6609, 22.6178]], "interface_at_z_A": 11.31, "symbols": "Cu Cu Cu Cu Cu Cu Si Si Si Si Si O O O O O O O O O O Al Al Al Al Al Al Al Al Al Al Al Al Cu Cu Cu Cu Cu Cu Cu Cu Cu Cu Cu Cu Cu Cu Cu Cu Cu Cu Cu Cu Cu Cu Cu Cu O O O O O O O O O O Si Si Si Si Si O O O O O O O O O O Si Si Si Si Si O O O O O O O O O O Si Si Si Si Si O O O O O O O O O O Si Si Si Si Si O O O O O O O O O O Al Al Al Al Al Al Al Al Al Al Al Al Al Al Al Al Al Al Al Al Al Al Al Al Al Al Al Al Al Al Al Al Al Al Al Al Al Al Al Al Al Al Al Al Al Al Ti", "lowest_form_A": [[-5.81, 2.96, 0.87], [-3.74, 4.12, 1.24], [-5.97, 8.11, 0.37], [-9.64, 8.01, 22.04], [0.27, 1.27, 0.82], [2.13, 6.31, 22.44], [-8.95, 5.58, 20.03], [0.97, 8.28, 19.82], [-7.19, 10.13, 20.23], [-3.84, 6.82, 20.08], [-0.74, 3.49, 20.2], [-2.27, 10.51, 21.09], [2.0, 7.92, 21.02], [-5.87, 10.19, 21.18], [-2.44, 6.66, 20.94], [0.51, 3.32, 21.2], [-0.46, 8.73, 20.32], [-8.46, 9.69, 21.11], [-5.09, 6.61, 21.02], [-2.03, 3.93, 21.16], [-10.15, 6.34, 20.8], [-5.55, 5.51, 0.09], [-1.92, 8.59, 21.19], [-2.03, 5.48, 22.26], [-4.16, 9.25, 1.24], [-5.25, 11.64, 22.08], [-7.88, 6.96, 1.01], [-7.92, 4.22, 0.27], [0.62, 3.66, 0.05], [-0.19, 6.17, 0.82], [4.25, 6.04, 0.82], [3.24, 3.54, 0.2], [-3.19, 2.9, 22.27], [-4.19, 6.74, 1.76], [-2.0, 7.82, 1.1], [-9.87, 5.68, 1.41], [-7.16, 9.68, 1.96], [1.93, 7.04, 1.84], [-1.14, 3.58, 1.76], [-7.11, 3.69, 4.26], [-4.16, 6.65, 4.35], [-7.15, 9.68, 4.41], [-10.18, 6.69, 4.13], [-1.1, 3.7, 4.29], [1.78, 6.73, 4.32], [-4.2, 6.74, 6.79], [-1.07, 9.71, 6.64], [-10.08, 6.61, 6.66], [-7.25, 9.74, 6.81], [1.9, 6.83, 6.75], [-0.91, 3.6, 6.74], [-0.96, 9.64, 8.96], [-4.29, 6.81, 9.32], [-7.3, 9.85, 9.32], [-10.01, 6.35, 9.08], [-0.72, 3.3, 9.24], [1.96, 7.06, 9.21], [-2.62, 10.25, 11.84], [2.06, 5.07, 11.98], [-7.21, 7.57, 11.67], [-2.8, 3.81, 11.68], [-11.66, 6.49, 11.71], [-5.34, 3.87, 11.62], [3.88, 6.99, 11.83], [-5.13, 9.6, 11.77], [-0.6, 5.07, 12.26], [-9.58, 8.18, 11.64], [-4.08, 4.11, 12.65], [-0.82, 0.8, 12.82], [-3.76, 9.6, 12.74], [0.81, 5.35, 12.93], [-8.4, 7.94, 12.76], [-3.99, 10.52, 14.05], [0.68, 6.88, 13.51], [-8.1, 9.27, 13.58], [-4.22, 5.62, 13.16], [-0.45, 2.15, 13.6], [-4.09, 3.11, 13.91], [5.1, 5.56, 13.81], [-3.46, 8.09, 13.23], [1.0, 4.32, 14.18], [-8.61, 6.73, 13.79], [-9.01, 5.54, 14.82], [1.09, 7.92, 14.66], [-7.46, 10.29, 14.65], [-3.79, 6.82, 14.17], [0.02, 3.19, 14.77], [-7.69, 4.75, 15.32], [2.06, 7.15, 15.68], [-6.3, 9.51, 15.44], [-2.5, 6.32, 15.0], [0.8, 2.39, 15.92], [-0.15, 8.61, 15.46], [3.46, 4.84, 15.69], [-5.0, 7.21, 15.18], [-1.3, 3.92, 15.34], [-9.82, 6.14, 16.06], [-0.9, 9.75, 16.33], [2.7, 5.96, 16.56], [-5.68, 8.24, 16.23], [-1.98, 5.19, 16.05], [-10.5, 7.33, 16.91], [-1.97, 9.06, 17.36], [1.54, 5.13, 17.35], [-6.85, 7.45, 17.04], [-3.25, 4.54, 16.8], [-11.63, 6.69, 17.86], [-5.83, 4.61, 17.19], [3.76, 6.72, 17.49], [-4.57, 8.79, 17.26], [-0.94, 5.97, 17.01], [-9.32, 8.05, 17.77], [-4.39, 4.65, 17.92], [4.93, 6.8, 18.59], [-3.35, 9.24, 18.19], [0.22, 5.7, 18.11], [-7.8, 7.8, 18.32], [-3.49, 10.75, 18.74], [0.74, 7.03, 18.82], [-7.11, 9.11, 18.96], [-4.08, 6.05, 18.69], [-1.16, 2.19, 19.38], [-4.29, 3.44, 18.97], [4.68, 5.62, 19.64], [-3.37, 8.37, 19.61], [-0.42, 4.67, 19.16], [-7.86, 6.62, 19.43], [-3.01, 8.51, 3.36], [-5.21, 4.75, 3.1], [-0.22, 7.7, 3.12], [-8.06, 5.72, 3.29], [2.75, 2.85, 3.2], [-5.02, 10.48, 3.39], [-6.14, 7.68, 3.1], [3.74, 5.62, 3.34], [-3.2, 2.86, 3.3], [0.8, 4.79, 3.03], [-0.3, 1.59, 3.15], [-2.23, 5.62, 2.88], [-6.17, 5.76, 5.49], [-2.09, 7.55, 5.66], [-3.07, 4.69, 5.53], [-5.14, 8.71, 5.59], [-6.19, 11.73, 5.5], [-8.13, 7.65, 5.5], [-3.16, 10.59, 5.52], [0.96, 2.66, 5.42], [-0.17, 5.69, 5.6], [-2.05, 1.65, 5.5], [2.7, 4.67, 5.63], [-5.07, 2.81, 5.46], [-3.13, 8.7, 7.95], [-4.9, 4.59, 7.79], [-0.23, 7.57, 7.81], [-7.93, 5.79, 7.74], [-9.41, 8.82, 7.87], [-5.16, 10.58, 7.87], [-6.21, 7.82, 8.02], [3.76, 5.76, 8.0], [-2.88, 2.77, 7.9], [-0.08, 1.42, 7.82], [-5.73, 5.16, 10.29], [-1.96, 7.44, 9.98], [-1.5, 4.92, 10.81], [-5.76, 8.21, 10.7], [-5.59, 11.04, 10.56], [-8.39, 7.79, 10.12], [-8.64, 4.67, 10.15], [-11.09, 7.93, 10.57], [0.8, 4.99, 8.23], [-2.48, 2.32, 10.61], [3.12, 5.51, 10.7], [0.38, 8.33, 10.54], [-2.16, 5.52, 8.04]], "top_of_the_easiest_route_A": [[-5.81, 2.96, 0.87], [-3.74, 4.12, 1.24], [-5.97, 8.11, 0.37], [-9.64, 8.01, 22.04], [0.27, 1.27, 0.82], [2.13, 6.31, 22.44], [-8.95, 5.58, 20.03], [0.97, 8.28, 19.82], [-7.19, 10.13, 20.23], [-3.84, 6.82, 20.08], [-0.74, 3.49, 20.2], [-2.27, 10.51, 21.09], [2.0, 7.92, 21.02], [-5.87, 10.19, 21.18], [-2.44, 6.66, 20.94], [0.51, 3.32, 21.2], [-0.46, 8.73, 20.32], [-8.46, 9.69, 21.11], [-5.09, 6.61, 21.02], [-2.03, 3.93, 21.16], [-10.15, 6.34, 20.8], [-5.55, 5.51, 0.09], [-1.92, 8.59, 21.19], [-2.03, 5.48, 22.26], [-4.16, 9.25, 1.24], [-5.25, 11.64, 22.08], [-7.88, 6.96, 1.01], [-7.92, 4.22, 0.27], [0.62, 3.66, 0.05], [-0.19, 6.17, 0.82], [4.25, 6.04, 0.82], [3.24, 3.54, 0.2], [-3.19, 2.9, 22.27], [-4.19, 6.73, 1.76], [-2.01, 7.8, 1.09], [-9.88, 5.69, 1.44], [-7.15, 9.68, 1.96], [1.94, 7.0, 1.82], [-1.14, 3.52, 1.73], [-7.08, 3.67, 4.19], [-4.16, 6.63, 4.29], [-7.14, 9.63, 4.44], [-10.17, 6.65, 4.16], [-1.09, 3.67, 4.21], [1.85, 6.68, 4.29], [-4.1, 6.58, 6.66], [-1.09, 9.59, 6.56], [-10.11, 6.61, 6.65], [-7.24, 9.64, 6.88], [1.92, 6.66, 6.75], [-1.07, 3.62, 6.62], [-1.04, 9.56, 8.9], [-4.23, 6.78, 9.07], [-7.36, 9.79, 9.53], [-9.98, 6.22, 9.04], [-1.09, 3.62, 8.99], [1.98, 6.81, 9.24], [-2.36, 10.22, 11.94], [2.4, 5.36, 12.31], [-6.33, 7.6, 12.57], [-2.71, 3.9, 11.77], [-11.4, 6.44, 11.88], [-5.26, 3.97, 11.44], [4.16, 7.1, 11.71], [-4.86, 9.77, 11.77], [-0.08, 4.91, 11.81], [-8.79, 7.53, 11.73], [-4.11, 4.16, 12.6], [-0.67, 0.82, 12.83], [-3.59, 9.69, 12.81], [0.96, 5.4, 12.98], [-7.84, 7.78, 13.04], [-3.89, 10.64, 14.07], [0.44, 6.83, 13.56], [-8.14, 9.26, 13.62], [-4.21, 5.65, 13.17], [-0.39, 2.15, 13.67], [-4.25, 3.08, 13.78], [5.08, 5.57, 13.79], [-3.42, 8.15, 13.3], [0.98, 4.33, 14.2], [-8.25, 6.75, 14.19], [-8.92, 5.55, 14.99], [1.03, 7.9, 14.64], [-7.45, 10.29, 14.64], [-3.8, 6.85, 14.19], [0.03, 3.2, 14.83], [-7.74, 4.6, 15.52], [2.12, 7.12, 15.52], [-6.26, 9.51, 15.42], [-2.49, 6.31, 14.98], [0.82, 2.43, 15.99], [-0.11, 8.54, 15.58], [3.51, 4.84, 15.72], [-4.97, 7.19, 15.25], [-1.3, 3.92, 15.35], [-9.85, 6.13, 16.16], [-0.89, 9.64, 16.48], [2.71, 5.98, 16.52], [-5.68, 8.25, 16.25], [-2.01, 5.2, 16.05], [-10.5, 7.35, 16.98], [-1.94, 8.93, 17.5], [1.52, 5.19, 17.28], [-6.85, 7.47, 17.05], [-3.28, 4.54, 16.78], [-11.65, 6.72, 17.91], [-5.85, 4.57, 17.3], [3.72, 6.77, 17.48], [-4.56, 8.81, 17.28], [-0.98, 5.96, 17.03], [-9.32, 8.07, 17.84], [-4.38, 4.64, 17.95], [4.89, 6.81, 18.59], [-3.35, 9.22, 18.23], [0.22, 5.71, 18.1], [-7.8, 7.81, 18.34], [-3.47, 10.74, 18.73], [0.73, 7.04, 18.81], [-7.09, 9.1, 18.98], [-4.04, 6.05, 18.69], [-1.2, 2.19, 19.4], [-4.24, 3.44, 19.0], [4.64, 5.62, 19.62], [-3.42, 8.38, 19.67], [-0.38, 4.65, 19.15], [-7.85, 6.62, 19.44], [-3.05, 8.56, 3.34], [-5.21, 4.73, 3.07], [-0.2, 7.65, 3.11], [-8.06, 5.71, 3.28], [2.79, 2.79, 3.22], [-5.07, 10.48, 3.4], [-6.13, 7.68, 3.09], [3.83, 5.6, 3.35], [-3.2, 2.8, 3.25], [0.88, 4.72, 2.97], [-0.27, 1.56, 3.17], [-2.22, 5.61, 2.84], [-6.18, 5.73, 5.47], [-2.0, 7.46, 5.46], [-3.1, 4.63, 5.41], [-5.17, 8.65, 5.64], [-6.18, 11.66, 5.66], [-8.12, 7.61, 5.52], [-3.21, 10.54, 5.46], [0.94, 2.65, 5.45], [-0.1, 5.63, 5.43], [-2.06, 1.6, 5.48], [2.78, 4.58, 5.63], [-5.04, 2.73, 5.46], [-2.99, 8.56, 7.74], [-5.04, 4.59, 7.78], [-0.17, 7.52, 7.73], [-8.02, 5.63, 7.62], [-9.23, 8.59, 8.03], [-5.33, 9.38, 8.31], [3.96, 5.74, 8.01], [-3.1, 2.72, 7.82], [0.91, 4.66, 7.85], [0.03, 1.58, 7.99], [-2.15, 5.6, 7.89], [-5.89, 5.37, 10.22], [-2.0, 7.49, 10.0], [-1.6, 5.1, 10.86], [-5.51, 11.03, 10.6], [-7.87, 7.37, 10.04], [-8.55, 4.68, 10.25], [-10.4, 7.66, 10.94], [0.84, 3.99, 10.41], [-2.41, 2.39, 10.55], [3.35, 5.53, 10.84], [0.63, 8.56, 10.21], [-5.49, 8.04, 10.93]]}, "run_times": ["search for forms and paths on the learned potential PET-MAD (174 atoms): 17,011 s on 16 vCPUs (AMD EPYC 9755).", "r²SCAN relaxations of forms, paths and saddles in the DFT code, 20 runs (174 atoms): 43 to 413 s each on one H100.", "force constants on the learned potential PET-MAD, from which DFT's optimiser starts, 17 runs (174 atoms): 65 to 331 s each on 8 vCPUs (AMD EPYC 9755).", "search for forms and paths on the learned potential PET-MAD, 18 runs (95 to 174 atoms): 2 to 686 s each on 8 vCPUs (AMD EPYC, AMD EPYC 9755).", "r²SCAN single point, with a search for lower electronic states, in the DFT code, 14 runs (95 to 174 atoms): 21 to 72 s each on one H100.", "PBEsol stresses of the perfect crystal, for its lattice, in the DFT code (6 atoms): 51 s on 16 vCPUs (AMD EPYC).", "PBEsol single point, with a search for lower electronic states, in the DFT code, 7 runs (95 to 174 atoms): 17 to 39 s each on one H100.", "RPBE stresses of the perfect crystal, for its lattice, in the DFT code (6 atoms): 49 s on 16 vCPUs (AMD EPYC).", "RPBE single point, with a search for lower electronic states, in the DFT code, 7 runs (95 to 174 atoms): 18 to 44 s each on one H100.", "r²SCAN single point, with a search for lower electronic states, in the DFT code (175 atoms): 35 s on one H200.", "PBEsol single point, with a search for lower electronic states, in the DFT code (175 atoms): 23 s on one H200.", "RPBE single point, with a search for lower electronic states, in the DFT code (175 atoms): 29 s on one H200.", "r²SCAN relaxations of forms, paths and saddles in the DFT code, 15 runs (95 atoms): 241 to 2,169 s each on 8 vCPUs (AMD EPYC 9755).", "r²SCAN single point, with a search for lower electronic states, in the DFT code (96 atoms): 567 s on 8 vCPUs (AMD EPYC).", "PBEsol single point, with a search for lower electronic states, in the DFT code (96 atoms): 347 s on 8 vCPUs (Intel Xeon).", "RPBE single point, with a search for lower electronic states, in the DFT code (96 atoms): 378 s on 8 vCPUs (Intel Xeon)."]}